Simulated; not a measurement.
{"material": "amorphous Ca₇₀Ti₃₀", "nominal_atomic_percent": {"Ca": 70.0, "Ti": 30.0}, "how_its_cells_were_made": "The learned potential PET-MAD-S 1.6 cooled 6 melts of about 100 atoms (starting temperature 1400 to 1700 K) at 15 to 19 K/ps, with its pressure corrected to DFT's, to 45% of their starting temperature, and then to 300 K in a few ps. VASP, in r²SCAN at one k-point, without spin, then relaxed each glass's atoms and volume at 0 K. So fast a quench leaves more disorder than a real glass has, and the composition may really crystallise or unmix.", "caution": "Some of these results are doubtful; see the notes after them.", "cell": "Number 4 of 6. One cell's values scatter about the glass's.", "atoms_in_the_cell": {"Ca": 70, "Ti": 30}, "structure": {"method": "A learned potential's quench, relaxed in r²SCAN by VASP.", "cubic_cell_side_angstrom": 15.248, "positions_angstrom": {"Ca": [[4.24, 7.15, 6.01], [1.17, 8.78, 10.88], [14.11, 12.65, 4.5], [7.2, 6.4, 1.22], [11.65, 12.92, 7.88], [2.78, 1.51, 8.43], [5.6, 4.34, 3.66], [15.16, 2.68, 10.14], [14.55, 1.42, 3.15], [10.95, 1.11, 9.2], [8.55, 2.6, 6.03], [5.26, 13.34, 3.46], [0.5, 8.05, 4.41], [2.39, 9.49, 7.73], [11.42, 7.12, 7.42], [5.46, 4.35, 7.68], [3.04, 14.53, 11.26], [11.95, 9.43, 3.89], [1.24, 11.77, 12.96], [12.37, 3.45, 6.75], [10.04, 4.56, 14.33], [14.37, 0.47, 7.2], [7.61, 7.58, 8.46], [9.05, 4.46, 8.79], [14.08, 7.33, 0.72], [2.18, 8.18, 14.44], [12.61, 2.25, 12.78], [12.11, 4.87, 10.53], [14.03, 14.61, 14.86], [1.69, 13.61, 1.61], [1.67, 3.75, 5.68], [14.85, 10.66, 1.02], [6.42, 1.23, 9.19], [1.23, 2.11, 14.08], [4.37, 14.88, 14.64], [6.96, 2.44, 15.2], [4.57, 10.96, 0.42], [7.66, 0.71, 3.05], [3.4, 1.72, 2.22], [1.94, 14.79, 5.12], [10.76, 0.82, 0.91], [2.63, 10.99, 4.38], [4.33, 13.43, 7.51], [5.95, 10.5, 7.43], [10.72, 7.04, 1.48], [4.6, 2.8, 11.98], [15.0, 6.23, 8.01], [13.27, 3.77, 0.66], [8.56, 6.57, 4.94], [0.87, 12.71, 8.59], [1.32, 4.89, 2.09], [13.75, 14.22, 11.05], [15.07, 5.64, 12.73], [11.67, 12.42, 1.33], [13.2, 5.54, 4.07], [9.09, 12.44, 3.83], [6.51, 9.59, 3.97], [8.44, 2.53, 11.83], [5.07, 1.31, 5.57], [2.77, 5.37, 9.94], [10.0, 3.72, 2.93], [3.85, 7.72, 2.35], [8.52, 9.92, 0.98], [13.9, 9.86, 7.44], [8.02, 14.21, 6.8], [11.27, 0.21, 4.76], [4.09, 4.89, 14.91], [9.5, 10.2, 6.77], [7.69, 13.39, 0.09], [10.35, 14.74, 12.91]], "Ti": [[11.36, 9.85, 9.47], [13.76, 9.2, 13.12], [7.0, 5.82, 13.29], [13.48, 10.76, 10.85], [12.66, 11.67, 13.29], [8.86, 5.78, 11.58], [5.99, 13.34, 10.32], [8.91, 9.95, 10.47], [6.16, 5.53, 10.7], [3.87, 11.25, 10.26], [7.72, 10.26, 13.1], [13.05, 8.1, 10.75], [6.33, 10.48, 10.63], [4.7, 8.14, 9.92], [11.85, 7.19, 13.14], [5.22, 12.11, 12.56], [4.32, 9.48, 12.21], [8.35, 12.19, 9.23], [11.59, 9.53, 14.78], [10.14, 11.72, 13.76], [8.02, 12.47, 11.96], [11.05, 9.66, 12.2], [10.71, 12.15, 10.99], [10.36, 7.54, 10.73], [8.54, 14.45, 10.34], [9.16, 7.88, 13.49], [7.1, 7.92, 11.54], [4.63, 6.88, 12.35], [6.11, 8.4, 14.08], [6.7, 14.83, 12.34]]}}, "density": {"method": "The volume that VASP's r²SCAN gave after the learned potential's quench.", "known_error": "Against 31 measured amorphous metals it was 3% high on average, and its root-mean-square error in a change was 9%.", "g_per_cm3": 1.99}, "resistivity": {"method": "Calculated by the Kubo–Greenwood formula, in r²SCAN without spin, by our plane-wave PAW DFT code, at 500 eV on a shifted 3×3×3 mesh. The formula's delta function is broadened to a half-width of 0.1 eV at 1/e of its height. The conductivity is averaged over the axes. The structure is VASP's relaxed one, with no thermal motion, so the temperature enters only by the Fermi function. Spin–orbit coupling, localisation beyond the cell, and a real sample's impurities, voids and surfaces are left out.", "known_error": "It narrowly missed our bar on 93 measured amorphous metals with under 40% of Mn, Fe and Co. It was about 10% low on average, and the root-mean-square error of the logarithm was 26% (32% among films), against 53% for one constant. By a split made afterwards, the 71 that are based on transition metals give 21% against 28%, with 83% of clearly different pairs in the right order, where our bar is 85%. All ten that measure over 300 µΩ cm came out at 0.4 to 0.7 of that. Only one of the 93 held nitrogen, and none was a boride or phosphide of an early transition metal.", "at_300_k_microohm_cm": 122.0, "at_other_broadenings_microohm_cm": {"0.05 eV": 119.0, "0.2 eV": 130.0, "0.4 eV": 160.0}, "notes_on_the_results": {"cautions": ["Among the checked alloys that were calculated at 100 to 200 µΩ cm, one constant did as well as this method (22%), so a small difference from another such alloy may not be real."]}}, "density_of_states": {"method": "Our sums over the same levels, in r²SCAN without spin, by our plane-wave PAW DFT code, each broadened by exp(−x²/s²) with s = 0.15 eV, and counting both spins.", "known_error": "It wasn't checked against measurements. A measured Sommerfeld coefficient is larger than the bare one, by the electrons' coupling to vibrations and spins.", "at_the_fermi_level_per_ev_and_atom": 1.2}, "notes_on_the_results": {"caution": ["Some or all of this alloy's cells have partly unmixed, into domains about as wide as a cell. So the values can depend on the cell's size, and needn't be a uniform glass's."]}, "run_times": ["r²SCAN ground state and Kubo–Greenwood sums in our DFT code (100 atoms): 887 s on 16 vCPUs (AMD EPYC)."]}